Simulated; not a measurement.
{"formula": "CaMg3O4", "space_group": "Pmmm", "property": "orbital make-up of the electronic states", "method": {"name": "r²SCAN, with Löwdin's projections of the states", "program": "our DFT code", "known_error": "In our tests on 61 crystals, our DFT code and VASP agreed within 0.05 eV on a centre and 1 point on a share nine times in ten, but another choice of orbitals often changes a share by 10 to 60% of itself, and typically moves a centre by 0.1 eV, or by 0.3 for an early metal's d and 0.7 for a metal's p."}, "notes": ["Our DFT code projects the states on free atoms' orbitals, made orthogonal by Löwdin's method, and our own script averages over energy, so counts and shares are approximate.", "A shell's centre is the mean energy of the middle 80% of its filled states, over all its element's atoms, and its marks are the means around their 10% and 90% points. Its count includes its share of the bonds, so a formally empty shell has one too.", "What a shell has below the lowest energy that is counted, as in the 2s bands of N, O and F, is left out, so its count can be short.", "Energies are from the valence-band top, and states are counted down to −12 eV. A shell may have gaps between its marks, so its centre is a mean and needn't be a level. Weight in a distant band can pull a mark far out, and the centre too.", "The shares of the highest filled and the lowest empty state are means over any states that are degenerate with them. Those within 0.3 eV can differ, since a flatter band nearby can outweigh that state.", "The empty d shell of Ca is projected on for the shares, and not for the counts.", "The d shell of Ca is wide enough to take in part of the neighbours' states, so its weight in the filled states can be too high.", "The remaining notes are on the crystal's structure and ground state.", "The gap in r²SCAN is typically 20 to 30% too narrow, by our tests."], "caution": "Some of these results are doubtful; see the notes after them.", "values": {"filled_shells": {"O 2p": {"electrons_per_atom": 5.5, "centre_eV": -1.64, "lower_mark_eV": -3.4, "upper_mark_eV": -0.5}}, "shares_within_0.3_eV_of_the_valence_band_top_percent": {"O 2p": 97, "Ca 3d": 1, "the rest": 2}, "shares_within_0.3_eV_of_the_conduction_band_bottom_percent": {"O 2p": 3, "Ca 3d": 1, "the rest": 96}, "shares_of_the_highest_filled_state_percent": {"O 2p": 98, "the rest": 2}, "shares_of_the_lowest_empty_state_percent": {"Ca 3d": 1, "the rest": 99}}, "structure": {"cell": {"a": 3.067, "b": 4.426, "c": 6.198}, "sites": [["Ca", "1a", 0, 0, 0], ["Mg", "1c", 0, 0, 0.5], ["Mg", "2t", 0.5, 0.5, 0.2617], ["O", "1e", 0, 0.5, 0], ["O", "1g", 0, 0.5, 0.5], ["O", "2s", 0.5, 0, 0.2734]], "relaxed_in": "r²SCAN", "starting_structure": "a calculated one from the Open Quantum Materials Database"}, "ground_state": {"method": "r²SCAN", "program": "our DFT code", "energy_above_hull_meV_per_atom": 101, "magnetic_order": "none"}, "notes_on_the_results": {"notes": ["The rest of the states lies in shells that aren't named, such as most elements' outer s, or in no orbital, as between the atoms. At the conduction-band bottom it is so large that the named shells are a poor description. Most metals' empty p shells aren't projected on, so their neighbours' counts and shares take in part of that weight."]}, "run_times": {"this_property": ["Our DFT code, r²SCAN single point with density of states, 2 runs (8 atoms, 192 k-points, 2,106-point k-mesh for the density of states): 9 s each on 16 vCPUs (AMD EPYC).", "Of these, the runs added for the analysis of the shells (methods run: r²SCAN) used 2.4 vCPU-minutes.", "Of these, the runs added for the analysis of the band edges (methods run: r²SCAN) used 2.4 vCPU-minutes.", "A calculation may also rest on runs that weren't added for it."]}}